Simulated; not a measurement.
{"formula": "C12H20F2GeN2O2", "space_group": "C2/c", "property": "electric field gradients and quadrupole couplings", "method": {"name": "r²SCAN+rVV10", "program": "dft", "known_error": "In our tests on 74 crystals, 83 quadrupole couplings of various elements lay typically 10% from the measured ones, and within 25% four times in five, though small ones can be far off."}, "notes": ["The gradients are for atoms at rest. Vzz is the tensor's principal value of largest size. A coupling is the size of eQVzz/h, for the isotope's tabulated quadrupole moment Q (Stone, IAEA, INDC(NDS)-0833, 2021). A site's number counts its element's sites in the structure's order.", "Our tests had no ²H, and no ¹⁴N in a molecule. Where water or a CH₃, NH₃ or NH₄ group turns, a measured coupling is an average, and can be far smaller.", "The remaining notes are on the crystal's structure and ground state.", "In a crystal of molecules, the gap in r²SCAN+rVV10 was typically 35 to 45% narrower than by G₀W₀ in our tests."], "caution": "Some of these results are doubtful; see the notes after them.", "structure": {"cell": {"a": 17.488, "b": 7.618, "c": 12.531, "beta": 130.08}, "sites": [["N", "8f", 0.1072, 0.2224, 0.488], ["H", "8f", 0.0092, 0.3773, 0.0608], ["H", "8f", 0.0569, 0.0926, 0.5794], ["H", "8f", 0.1025, 0.4943, 0.5099], ["H", "8f", 0.0987, 0.1794, 0.0009], ["H", "8f", 0.14, 0.1024, 0.8554], ["H", "8f", 0.1515, 0.2474, 0.6853], ["H", "8f", 0.2057, 0.0728, 0.2498], ["H", "8f", 0.2241, 0.2403, 0.0947], ["H", "8f", 0.222, 0.4503, 0.2784], ["H", "8f", 0.2543, 0.0065, 0.9978], ["Ge", "4e", 0, 0.4398, 0.25], ["C", "8f", 0.0535, 0.3875, 0.4401], ["C", "8f", 0.1272, 0.1478, 0.4122], ["C", "8f", 0.1277, 0.1423, 0.6105], ["C", "8f", 0.174, 0.1278, 0.0547], ["C", "8f", 0.1764, 0.0283, 0.9517], ["C", "8f", 0.2036, -0.0044, 0.6713], ["O", "8f", 0.1044, 0.2258, 0.3063], ["F", "8f", 0.0898, 0.3983, 0.7866]], "relaxed_in": "r²SCAN+rVV10", "starting_structure": "a measured one from the Crystallography Open Database"}, "values": {"sites": {"N": {"Vzz_1e21_V_per_m2": -7.55, "asymmetry": 0.07, "Vzz_axis": "at 88° to its shortest bond (to C)", "isotope": "14N", "quadrupole_coupling_size_MHz": 3.73, "highest_NQR_line_MHz": 2.87}, "H1": {"Vzz_1e21_V_per_m2": 2.79, "asymmetry": 0.09, "isotope": "2H", "quadrupole_coupling_size_MHz": 0.193, "highest_NQR_line_MHz": 0.149}, "H2": {"Vzz_1e21_V_per_m2": 2.66, "asymmetry": 0.06, "isotope": "2H", "quadrupole_coupling_size_MHz": 0.184, "highest_NQR_line_MHz": 0.14}, "H3": {"Vzz_1e21_V_per_m2": 2.74, "asymmetry": 0.09, "isotope": "2H", "quadrupole_coupling_size_MHz": 0.19, "highest_NQR_line_MHz": 0.146}, "H4": {"Vzz_1e21_V_per_m2": 2.72, "asymmetry": 0.0, "isotope": "2H", "quadrupole_coupling_size_MHz": 0.188, "highest_NQR_line_MHz": 0.141}, "H5": {"Vzz_1e21_V_per_m2": 2.71, "asymmetry": 0.02, "isotope": "2H", "quadrupole_coupling_size_MHz": 0.188, "highest_NQR_line_MHz": 0.142}, "H6": {"Vzz_1e21_V_per_m2": 2.67, "asymmetry": 0.08, "isotope": "2H", "quadrupole_coupling_size_MHz": 0.184, "highest_NQR_line_MHz": 0.142}, "H7": {"Vzz_1e21_V_per_m2": 2.71, "asymmetry": 0.03, "isotope": "2H", "quadrupole_coupling_size_MHz": 0.187, "highest_NQR_line_MHz": 0.142}, "H8": {"Vzz_1e21_V_per_m2": 2.82, "asymmetry": 0.02, "isotope": "2H", "quadrupole_coupling_size_MHz": 0.195, "highest_NQR_line_MHz": 0.147}, "H9": {"Vzz_1e21_V_per_m2": 2.66, "asymmetry": 0.01, "isotope": "2H", "quadrupole_coupling_size_MHz": 0.184, "highest_NQR_line_MHz": 0.138}, "H10": {"Vzz_1e21_V_per_m2": 2.68, "asymmetry": 0.02, "isotope": "2H", "quadrupole_coupling_size_MHz": 0.185, "highest_NQR_line_MHz": 0.14}, "Ge": {"Vzz_1e21_V_per_m2": -26.3, "asymmetry": 0.1, "isotope": "73Ge", "quadrupole_coupling_size_MHz": 125, "highest_NQR_line_MHz": 20.8}, "C1": {"Vzz_1e21_V_per_m2": 3.1, "asymmetry": 0.3}, "C2": {"Vzz_1e21_V_per_m2": 3.65, "asymmetry": 0.62}, "C3": {"Vzz_1e21_V_per_m2": 3.39, "asymmetry": 0.2}, "C4": {"Vzz_1e21_V_per_m2": -0.64, "asymmetry": 0.72}, "C5": {"Vzz_1e21_V_per_m2": 1.03, "asymmetry": 0.61}, "C6": {"Vzz_1e21_V_per_m2": -0.73, "asymmetry": 0.82}, "O": {"Vzz_1e21_V_per_m2": -10.5, "asymmetry": 0.94, "isotope": "17O", "quadrupole_coupling_size_MHz": 6.52, "highest_NQR_line_MHz": 1.74}, "F": {"Vzz_1e21_V_per_m2": 12.1, "asymmetry": 0.05}}}, "ground_state": {"method": "r²SCAN+rVV10", "program": "dft", "energy_above_hull_meV_per_atom": 137, "magnetic_order": "none"}, "notes_on_the_results": {"notes": ["Among the atoms of N, Vzz lies along 2 different directions.", "By Löwdin's projections, N's p orbital along the axis of Vzz holds 1.54 electrons, and the two across it 1.18 each on average. These counts move charge from anions to cations, so they compare only between sites with like neighbours, and to about 0.03 electron. In our tests such counts followed large changes of a gradient, but not always those of about 10%.", "Where the asymmetry is near 1, Vzz's sign and axis say little.", "The remaining notes are on the crystal's structure and ground state.", "Its volume ends 6% smaller than in the measured structure from which it began. The calculation leaves out thermal and zero-point expansion."]}, "run_times": {"this_property": ["r²SCAN+rVV10 single point with electric field gradients (78 atoms, 60 k-points): 16 s on 16 vCPUs (AMD EPYC).", "r²SCAN+rVV10 single point (78 atoms, 60 k-points): 28 s on 16 vCPUs (AMD EPYC).", "Together these used 12 vCPU-minutes."]}}